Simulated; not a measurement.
{"material": "amorphous Hf₀.₇B₀.₃O₁.₈₅ on monolayer MoS₂", "family": "amorphous insulators on monolayer channels", "design": {"channel": "MoS2", "host": "Hf", "guest": "B", "share": 0.3, "nitrogen": 0}, "what": "one cell of amorphous Hf₀.₇B₀.₃O₁.₈₅", "formula": "Hf28B12O74", "method": "Quenched from the melt with the learned potential PET-MAD, which also gave the vibrations, and relaxed with its cell in r²SCAN (our DFT code). The gap with vibrations is from one snapshot, so its difference from the gap at rest is noisy. A gap is at Γ. It passes over one filled level for every 20 anions, and up to as many empty ones that are spread over fewer than ten atoms. The optical permittivity is from r²SCAN in VASP.", "check_against_measurements": {"summary": "This method failed its check, against 20 barriers for holes by photoemission on MoS₂ and WS₂ of one or more layers. A change of insulator was 1.31 eV off (root mean square), where 0.5 was allowed and predicting no change gives 1.28. The values were 1.0 eV off, and the worst, one each of TiO₂ and ZnO, 2.5 eV. Three changes of channel on silica were 0.95 eV off, against 0.57. Six conduction edges by internal photoemission were from 0.4 eV too low to 1.4 eV too high. These figures are from before hydrogen was tethered to the anions in the melt. The channel's gap, which the barrier for electrons subtracts, is unchecked, as are the density, the permittivity and the bonds.", "properties": {}}, "caveats": ["By our own rule, a cell is partly crystallised if its cations' strongest Bragg peak is over half a perfect crystal's. Glassy ones have 0.15 to 0.4 of it, and some lie between.", "The hybrid's gaps of these glasses can miss those of real films by about 2 eV either way. Silica's is 9.9 eV against a measured 8.9 (Afanas'ev and Stesmans, 2000)."], "quench_ps": 14.1, "partly_crystallised": false, "density_g_cm3": 6.843, "optical_permittivity_zz": 3.506, "gap_ev": {"r2scan": 4.916, "hse06": 6.029, "dielectric_dependent_pbe0": 7.139, "dielectric_dependent_pbe0_with_vibrations": 7.007}, "cations": {"B": {"anions_around": 2.833, "median_bond_angstrom": 1.366}, "Hf": {"anions_around": 6.107, "median_bond_angstrom": 2.091}}, "largest_force_left_ev_angstrom": 0.051, "structure_from_learned_potential": {"lattice_angstrom": [[11.516, 0.0, 0.0], [0.0, 11.516, 0.0], [0.0, 0.0, 11.516]], "sites_fractional": [["O", 0.9941, 0.4591, 0.4666], ["B", 0.8023, 0.6252, 0.3532], ["O", 0.0894, 0.5156, 0.2366], ["O", 0.3939, 0.3102, 0.7093], ["Hf", 0.3508, 0.0172, 0.1888], ["O", 0.8367, 0.5929, 0.6424], ["Hf", 0.0799, 0.5101, 0.8443], ["O", 0.9154, 0.578, 0.8624], ["Hf", 0.4069, 0.3267, 0.3583], ["O", 0.7069, 0.5533, 0.3549], ["O", 0.1466, 0.1935, 0.8736], ["Hf", 0.4432, 0.7565, 0.2819], ["O", 0.4431, 0.5709, 0.6783], ["Hf", 0.0665, 0.1281, 0.2936], ["O", 0.0918, 0.6292, 0.5348], ["O", 0.1465, 0.6306, 0.9485], ["Hf", 0.0314, 0.3024, 0.5776], ["Hf", 0.4442, 0.9724, 0.8813], ["O", 0.5651, 0.0427, 0.7668], ["Hf", 0.6745, 0.7828, 0.5022], ["O", 0.8857, 0.8142, 0.9257], ["O", 0.1025, 0.9117, 0.9885], ["O", 0.8164, 0.0253, 0.8076], ["O", 0.536, 0.6916, 0.4273], ["O", 0.6518, 0.4849, 0.0733], ["Hf", 0.7085, 0.2785, 0.4886], ["O", 0.2736, 0.8417, 0.5801], ["O", 0.9296, 0.04, 0.3433], ["Hf", 0.3197, 0.2706, 0.8772], ["O", 0.5035, 0.6087, 0.9228], ["O", 0.5423, 0.8326, 0.9161], ["Hf", 0.5528, 0.5324, 0.5146], ["O", 0.7572, 0.403, 0.858], ["O", 0.3227, 0.6489, 0.3311], ["O", 0.5827, 0.378, 0.394], ["O", 0.0463, 0.2484, 0.4109], ["O", 0.0223, 0.2687, 0.1935], ["B", 0.3697, 0.8906, 0.6259], ["Hf", 0.4631, 0.1525, 0.663], ["O", 0.6226, 0.8723, 0.3144], ["O", 0.402, 0.4421, 0.5037], ["Hf", 0.0373, 0.6915, 0.2369], ["Hf", 0.6273, 0.7154, 0.012], ["O", 0.4524, 0.3429, 0.9548], ["B", 0.9339, 0.0229, 0.464], ["B", 0.1111, 0.1346, 0.7718], ["Hf", 0.2682, 0.523, 0.2363], ["O", 0.6154, 0.9426, 0.5314], ["O", 0.6956, 0.867, 0.1084], ["O", 0.9014, 0.5887, 0.2983], ["O", 0.9985, 0.3998, 0.9694], ["B", 0.0874, 0.5127, 0.5156], ["O", 0.2891, 0.8774, 0.8818], ["O", 0.9481, 0.1182, 0.0092], ["Hf", 0.9495, 0.9857, 0.9045], ["B", 0.882, 0.7529, 0.0292], ["O", 0.2084, 0.0299, 0.3263], ["O", 0.6688, 0.4211, 0.5944], ["O", 0.0262, 0.7342, 0.7041], ["B", 0.1021, 0.6623, 0.6519], ["B", 0.6652, 0.8736, 0.2127], ["O", 0.1817, 0.5971, 0.7147], ["Hf", 0.4759, 0.4829, 0.0422], ["Hf", 0.8255, 0.4845, 0.9895], ["O", 0.2322, 0.4123, 0.8213], ["O", 0.5352, 0.679, 0.1539], ["O", 0.8455, 0.4187, 0.1549], ["O", 0.4413, 0.4445, 0.2171], ["O", 0.8012, 0.6622, 0.0435], ["O", 0.6948, 0.6864, 0.8383], ["O", 0.4392, 0.8403, 0.7087], ["O", 0.2391, 0.3023, 0.0535], ["Hf", 0.6857, 0.4119, 0.2382], ["B", 0.2603, 0.2211, 0.1381], ["O", 0.9957, 0.4116, 0.7163], ["O", 0.0617, 0.0295, 0.7828], ["O", 0.7711, 0.8415, 0.6512], ["O", 0.305, 0.5486, 0.0577], ["O", 0.3579, 0.1139, 0.8019], ["Hf", 0.9633, 0.4021, 0.2962], ["O", 0.6187, 0.2519, 0.1971], ["B", 0.2131, 0.6277, 0.0421], ["B", 0.1949, 0.8929, 0.9347], ["O", 0.1015, 0.793, 0.3527], ["Hf", 0.5308, 0.698, 0.7682], ["O", 0.392, 0.9148, 0.3671], ["Hf", 0.7261, 0.0172, 0.6658], ["O", 0.6509, 0.1416, 0.371], ["O", 0.4343, 0.186, 0.4711], ["O", 0.5156, 0.0721, 0.2459], ["O", 0.3444, 0.2152, 0.2196], ["Hf", 0.0586, 0.2459, 0.0224], ["O", 0.8549, 0.2931, 0.5923], ["O", 0.0418, 0.9857, 0.5043], ["Hf", 0.508, 0.0286, 0.4276], ["O", 0.2514, 0.3877, 0.3387], ["O", 0.167, 0.4316, 0.5585], ["O", 0.8442, 0.051, 0.5352], ["O", 0.6329, 0.1688, 0.6055], ["Hf", 0.8174, 0.4366, 0.7015], ["O", 0.8076, 0.334, 0.3524], ["O", 0.183, 0.1257, 0.1333], ["B", 0.6016, 0.1578, 0.2623], ["O", 0.6233, 0.6661, 0.6198], ["O", 0.8032, 0.7333, 0.401], ["Hf", 0.8534, 0.7186, 0.7531], ["O", 0.3694, 0.8552, 0.1555], ["O", 0.1234, 0.1904, 0.6683], ["O", 0.9489, 0.7797, 0.121], ["Hf", 0.3111, 0.4623, 0.663], ["O", 0.1865, 0.6854, 0.142], ["O", 0.4037, 0.0538, 0.0259], ["Hf", 0.1813, 0.9049, 0.4462], ["O", 0.3982, 0.0037, 0.5859]]}, "structure_after_r2scan": {"lattice_angstrom": [[11.434, 0.071, 0.187], [0.071, 11.592, -0.019], [0.187, -0.019, 11.559]], "sites_fractional": [["O", 0.9929, 0.4575, 0.4692], ["B", 0.8002, 0.623, 0.3541], ["O", 0.0944, 0.5173, 0.24], ["O", 0.3952, 0.3101, 0.7059], ["Hf", 0.3557, 0.0247, 0.1799], ["O", 0.8381, 0.5919, 0.6516], ["Hf", 0.0789, 0.5117, 0.8432], ["O", 0.9189, 0.5878, 0.8719], ["Hf", 0.4091, 0.3244, 0.357], ["O", 0.7055, 0.5501, 0.3581], ["O", 0.1462, 0.1949, 0.8747], ["Hf", 0.4462, 0.7552, 0.2866], ["O", 0.4413, 0.5685, 0.6822], ["Hf", 0.0732, 0.1277, 0.2965], ["O", 0.0897, 0.627, 0.5334], ["O", 0.1553, 0.6224, 0.9485], ["Hf", 0.0338, 0.3009, 0.5792], ["Hf", 0.4409, 0.9729, 0.8746], ["O", 0.5636, 0.0389, 0.7616], ["Hf", 0.6725, 0.7821, 0.5082], ["O", 0.8792, 0.8172, 0.9311], ["O", 0.0914, 0.9123, 0.9904], ["O", 0.813, 0.0252, 0.8058], ["O", 0.5362, 0.6934, 0.4313], ["O", 0.6552, 0.4756, 0.0747], ["Hf", 0.7103, 0.2765, 0.488], ["O", 0.2675, 0.8435, 0.5839], ["O", 0.929, 0.0452, 0.3387], ["Hf", 0.3192, 0.273, 0.8743], ["O", 0.5051, 0.6064, 0.9263], ["O", 0.533, 0.8308, 0.9119], ["Hf", 0.5554, 0.5319, 0.5124], ["O", 0.7613, 0.4072, 0.8599], ["O", 0.323, 0.6498, 0.3325], ["O", 0.5845, 0.3743, 0.3952], ["O", 0.0537, 0.249, 0.4125], ["O", 0.0259, 0.2676, 0.1961], ["B", 0.365, 0.889, 0.6272], ["Hf", 0.462, 0.1522, 0.6591], ["O", 0.6165, 0.8759, 0.3109], ["O", 0.4042, 0.4437, 0.5018], ["Hf", 0.0396, 0.6925, 0.2392], ["Hf", 0.6215, 0.7206, 0.0101], ["O", 0.4537, 0.3417, 0.9494], ["B", 0.9395, 0.0264, 0.4578], ["B", 0.1111, 0.1364, 0.7747], ["Hf", 0.2733, 0.523, 0.2392], ["O", 0.6167, 0.9438, 0.5287], ["O", 0.6856, 0.8746, 0.1021], ["O", 0.9029, 0.5872, 0.3014], ["O", 0.9981, 0.4009, 0.9682], ["B", 0.0857, 0.5106, 0.5167], ["O", 0.2842, 0.8811, 0.885], ["O", 0.941, 0.1237, 0.0074], ["Hf", 0.9414, 0.9894, 0.9066], ["B", 0.8774, 0.7514, 0.0313], ["O", 0.2194, 0.0304, 0.3178], ["O", 0.6692, 0.4206, 0.5924], ["O", 0.0253, 0.7367, 0.7016], ["B", 0.1016, 0.6624, 0.6488], ["B", 0.6562, 0.8798, 0.2073], ["O", 0.1803, 0.5972, 0.7111], ["Hf", 0.4809, 0.4767, 0.0403], ["Hf", 0.8271, 0.4869, 0.9916], ["O", 0.2301, 0.4112, 0.8183], ["O", 0.5356, 0.6745, 0.1555], ["O", 0.851, 0.4227, 0.157], ["O", 0.4468, 0.4413, 0.2176], ["O", 0.7929, 0.6646, 0.0458], ["O", 0.6915, 0.6872, 0.839], ["O", 0.4355, 0.8371, 0.7068], ["O", 0.2361, 0.3037, 0.0504], ["Hf", 0.6881, 0.4087, 0.2389], ["B", 0.2584, 0.2234, 0.1334], ["O", 0.9922, 0.4116, 0.7179], ["O", 0.0599, 0.0328, 0.7877], ["O", 0.7662, 0.8394, 0.6539], ["O", 0.3094, 0.5422, 0.0605], ["O", 0.3558, 0.1158, 0.7995], ["Hf", 0.9671, 0.4029, 0.2978], ["O", 0.6224, 0.2498, 0.1995], ["B", 0.2179, 0.6219, 0.0427], ["B", 0.1866, 0.8946, 0.9367], ["O", 0.1048, 0.7979, 0.3495], ["Hf", 0.5268, 0.6946, 0.7697], ["O", 0.3881, 0.9047, 0.3821], ["Hf", 0.7267, 0.015, 0.664], ["O", 0.6499, 0.1391, 0.3724], ["O", 0.4315, 0.1834, 0.4717], ["O", 0.5138, 0.0747, 0.2478], ["O", 0.341, 0.2199, 0.2148], ["Hf", 0.0539, 0.247, 0.0232], ["O", 0.856, 0.2905, 0.5909], ["O", 0.0542, 0.0003, 0.4883], ["Hf", 0.5043, 0.023, 0.4281], ["O", 0.2551, 0.3909, 0.3433], ["O", 0.1658, 0.4311, 0.5601], ["O", 0.8502, 0.0463, 0.5357], ["O", 0.6344, 0.1685, 0.6055], ["Hf", 0.8141, 0.4341, 0.6998], ["O", 0.8107, 0.3319, 0.3515], ["O", 0.1851, 0.1258, 0.1281], ["B", 0.6025, 0.1575, 0.266], ["O", 0.6236, 0.6618, 0.6213], ["O", 0.7977, 0.7315, 0.3998], ["Hf", 0.8531, 0.7197, 0.757], ["O", 0.3828, 0.8621, 0.163], ["O", 0.1243, 0.1908, 0.671], ["O", 0.9477, 0.7695, 0.1209], ["Hf", 0.3115, 0.4618, 0.6599], ["O", 0.1899, 0.6847, 0.1404], ["O", 0.407, 0.0587, 0.0186], ["Hf", 0.1941, 0.9044, 0.4386], ["O", 0.3962, 0.0017, 0.5881]]}, "run_times": ["r²SCAN and HSE06 on the channel in our DFT code, 2 runs (3 to 12 atoms): 8 to 30 s each on 16 vCPUs (AMD EPYC, Intel Xeon).", "melt, quench and vibrations of the glass with PET-MAD, 6 runs (114 atoms): 2,538 to 2,713 s each on 4 vCPUs (AMD EPYC).", "r²SCAN relaxation of the glass in our DFT code, 6 runs (114 atoms): 170 to 969 s each on 16 vCPUs (AMD EPYC, Intel Xeon).", "levels of the glass in our DFT code, once with HSE06 and twice with dielectric-dependent PBE0, 6 runs (114 atoms): 505 to 909 s each on 16 vCPUs (AMD EPYC, Intel Xeon).", "melt and quench of the film with PET-MAD, 16 runs (126 atoms): 1,660 to 2,568 s each on 4 vCPUs (AMD EPYC).", "relaxation of the sheet on the film with PET-MAD and D3, 16 runs (162 atoms): 400 to 730 s each on 4 vCPUs (AMD EPYC).", "r²SCAN+rVV10 relaxation of the stack in our DFT code, 16 runs (162 atoms): 93 to 201 s each on 16 vCPUs (AMD EPYC, Intel Xeon)."]}